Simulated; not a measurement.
{"formula": "Ag2Al2GeS6", "space_group": "C2/m", "property": "effective masses", "method": {"name": "r²SCAN without spin–orbit coupling or phonons, as the bare bands' conductivity masses, averaged over each edge's carriers at 300 K", "program": "The DFT code and BoltzTraP2 26.3.1", "known_error": "In our tests against HSE06 with spin–orbit coupling, r²SCAN's mean masses were 8% off for the electrons of 12 semiconductors and 13% off for the holes of nine, which were mostly too light."}, "notes": ["A carrier's mass is the harmonic mean over directions.", "The distance to the next band is the least at one k-point, among the states within 0.1 eV of the edge.", "Coordinates of k are in the reciprocal axes of the conventional cell.", "The remaining notes are on the crystal's structure and ground state.", "r²SCAN puts Cu's and Ag's filled d levels too high, so such a compound's gap is typically 0.6 to 1.1 eV too narrow, and can close."], "structure": {"cell": {"a": 6.09, "b": 10.412, "c": 7.04, "beta": 91.56}, "sites": [["Ag", "4g", 0, 0.1602, 0], ["Al", "4h", 0, 0.3396, 0.5], ["Ge", "2c", 0, 0, 0.5], ["S", "4i", 0.3322, 0, 0.6902], ["S", "8j", 0.1578, 0.1677, 0.3129]], "relaxed_in": "r²SCAN", "starting_structure": "a calculated one from the Alexandria database"}, "values": {"electron_mass_mₑ": 0.75, "electron_masses_by_direction_mₑ": {"at 17° from a": 0.51, "along b": 0.68, "at 17° from the normal to the ab plane": 1.7}, "electron_density_of_states_mass_mₑ": 1.3, "effective_density_of_conduction_states_at_300_K_per_cm3": 3.8e+19, "conduction_bottom_at": "near k = (0.33, 1, −0.24)", "distance_to_the_next_conduction_band_eV": 1.71, "hole_mass_mₑ": 0.87, "hole_masses_by_direction_mₑ": {"along b": 0.61, "at 2° from [10−1]": 0.85, "at 6° from [101]": 1.6}, "hole_density_of_states_mass_mₑ": 2.8, "effective_density_of_valence_states_at_300_K_per_cm3": 1.2e+20, "valence_top_at": "near k = (0.31, 0, 0.15)", "distance_to_the_next_valence_band_eV": 0.07}, "ground_state": {"method": "r²SCAN", "program": "dft", "energy_above_hull_meV_per_atom": 98, "magnetic_order": "none"}, "run_times": {"this_property": ["r²SCAN single point with band energies, 3 runs (11 atoms, 48 k-points): from 7 s (bands at 2 k-points) to 15 s (bands at 74 k-points) on 4 vCPUs (AMD EPYC), summing to 34 s.", "r²SCAN single point with band energies, 4 runs (11 atoms, 48 k-points): from 7 s (bands at 254 k-points) to 11 s (bands at 320 k-points) on 16 vCPUs (AMD EPYC), summing to 38 s.", "BoltzTraP2, band interpolation and Boltzmann transport (11 atoms, 5 bands, 617 irreducible k-points): 35 s on 4 vCPUs (AMD EPYC).", "Together these used 15 vCPU-minutes."]}}